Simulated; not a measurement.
{"fragment": "Al(CH3)3I", "formula": "AlC3H9I", "face": "Mo(321)", "about": "Part of a network of reactions for the thermal atomic layer deposition of Mo on itself. The slab was cut from the crystal at rev-vdW-DF2's lattice (a = 3.149 Å), and is 8.2 Å thick, with its lowest 45% of atoms held. It has narrow (110) terraces, between close-packed steps. In rev-vdW-DF2's tests of this slab with Cl, CO and an adatom, a finer k-mesh than the energies' moved an energy of adsorption by up to 0.02 eV (0.9%), a wider cell (where the site was the same) by 0.010 eV (0.5%), and more held layers by 0.007 eV (0.4%), where the percentages are of those energies' mean size.", "method": "Plane-wave PAW DFT. rev-vdW-DF2 made the structures and vibrations, from starts that learned potentials proposed, and r²SCAN+rVV10, optB88-vdW and RPBE are single points on those structures. optB88-vdW is close kin to rev-vdW-DF2, so their agreement shows little, and RPBE has no dispersion, so it binds large fragments too weakly. A star marks what is adsorbed. Each fragment is alone in its cell on a clean face, where a film that grows is crowded and rough. Energies are electronic, with no zero-point energy unless they say so. The slab is Mo66, with its lowest 30 atoms held, in a cell of 1.11 nm² by 27.5 Å, with a dipole correction. Its k-mesh is 2×2 shifted for structures and 3×3 for energies, which are extrapolated from a Gaussian smearing of 0.2 eV. Each energy had a search for lower electronic states. rev-vdW-DF2's also tested for a magnet, and the other methods have spin only where it found one. Free molecules and solids were relaxed in rev-vdW-DF2 too, in cells and meshes of their own, and each method has one cutoff for them and the slab. Atoms count as bonded within 1.22 times the sum of their covalent radii plus 0.1 Å, and hollows of different stacking aren't told apart. Wavenumbers are with the slab held still, so by the reduced mass the stretch of a bond to one of its atoms is too low, by up to about half where that atom is much the lighter.", "search": "The learned potential PET-MAD relaxed 112 starts, which were made by docking it at random sites. It then tried 96 changes to the lowest. Another learned potential relaxed 144 more starts. DFT relaxed 6 of the proposed structures.", "known_errors": ["Against 9 binding energies of H, O and small molecules on Ru, Rh and Ir, derived from measurements, the mean absolute error was 0.33 eV (29% of the mean size) in rev-vdW-DF2, 0.49 (43%) in r²SCAN+rVV10, 0.33 (29%) in optB88-vdW and 0.29 (25%) in RPBE. In rev-vdW-DF2, all of them were too strong. RPBE's error is mostly that of NH₃ and two alkanes, which it binds too weakly or not at all. In rev-vdW-DF2, 7 differences between them of over 0.2 eV (0.61 on average) were 25% off, and 100% had the right sign. So rev-vdW-DF2 missed our pass mark (0.2 eV and 25%, with differences under 50% off and 85% right in sign). Trends between faces are barely tested. No measured case had a halogen, a precursor or a large ligand, or was on Mo or a compound.", "In all 26 whole reactions that were checked against tabulated enthalpies (of metal halides, carbonyls and RuO₄), all four methods put the way from the gaseous precursor to the film too far uphill, by a mean 1.6 to 1.9 eV a molecule (47% to 57% of the mean size). Their spread doesn't show this error, and how it's shared among the steps is unknown.", "A random 75 early fragments were searched again, about three times as hard and from another seed. In rev-vdW-DF2 that found a state over 0.1 eV lower (3% of a mean formation energy) in 6 of them, by at most 0.8 eV. The larger ones among them had had about 50 to 65 starts on PET-MAD, where later ones have 112."], "first_starts_that_became_something_else_on_PET-MAD": {"Al(CH3)3* + I*": 29, "Al(CH3)2* + CH3* + I*": 27, "Al(CH3)* + 2 CH3* + I*": 15, "Al(CH3)2I* + CH3*": 9}, "formation_energy_eV": {"reaction": "Al(solid) + 3 CH4(g) + HI(g) → Al(CH3)3I* + 2 H2(g)", "rev-vdW-DF2": -1.62, "r²SCAN+rVV10": -1.91, "optB88-vdW": -1.89, "RPBE": -0.08, "range": "1.83 eV, 133% of their mean size (0.29 eV without RPBE)", "signs": "agree"}, "in_rev-vdW-DF2": {"bonded": "C to 1 Mo; I to 2 Mo", "bonds_to_the_slab_Å": {"C10–Mo(s)": [2.59], "I14–Mo(s)": [2.85, 2.88]}, "own_bonds_Å": {"Al1–C2": 1.96, "Al1–C6": 1.99, "Al1–C10": 2.02, "Al1–I14": 2.94}, "bader_charge_e": -0.57, "bader_charges_e": {"Al1": 2.23, "C2": -0.71, "C6": -0.74, "C10": -0.74, "I14": -0.54}, "work_function_eV": {"clean": 4.45, "with_it": 4.21}, "d_band_centre_of_the_bonded_atoms_when_clean_eV": -0.15, "largest_move_of_a_slab_atom_Å": 0.13, "wavenumbers_cm-1": "31 48 52 78 85 95 111 113 121 130 157 165 193 213 272 500 568 590 615 633 674 696 750 852 1025 1052 1181 1347 1352 1377 1390 1401 1405 2691 2710 2807 2891 2925 2988 2993 3003 3013", "structure_Å": "Al1 0.00 0.00 3.20; C2 -0.16 0.14 5.15; H3 0.84 0.15 5.61; H4 -0.67 1.07 5.45; H5 -0.72 -0.70 5.58; C6 0.61 1.55 2.10; H7 1.66 1.36 1.80; H8 0.55 2.52 2.60; H9 -0.07 1.56 1.21; C10 0.48 -1.80 2.41; H11 -0.48 -2.32 2.19; H12 1.10 -1.53 1.51; H13 1.09 -2.44 3.07; I14 -2.87 -0.07 2.55; Mo(s) 0.18 -2.90 0.09; Mo(s) -3.88 0.89 0.06; Mo(s) -1.93 -1.04 0.00"}, "doubts": ["Some of these results are doubtful; see the notes after them."], "notes_on_the_results": {"doubts": ["In DFT 4 of its 6 starts didn't stay whole, and the lowest of those became Al(CH3)* + 2 CH3* + I*, so this minimum may be a high and short-lived one, whose energy is no guide to how strongly the face binds it."]}, "run_times": ["a search for a fragment's poses with the learned potential PET-MAD (80 atoms): 719 s on 16 vCPUs (Intel Xeon).", "relaxations with a learned potential, and not DFT (80 atoms): 43 s on one shared H100.", "rev-vdW-DF2 relaxation of a slab, 7 runs (66 to 80 atoms): 29 to 603 s each on 16 vCPUs (AMD EPYC, Intel Xeon).", "rev-vdW-DF2 single point on a slab, with a search for lower electronic states, 3 runs (66 to 80 atoms): 27 to 436 s each on 16 vCPUs (AMD EPYC).", "r²SCAN+rVV10 single point on a slab, with a search for lower electronic states, 2 runs (66 to 80 atoms): 167 to 185 s each on 16 vCPUs (AMD EPYC).", "optB88-vdW single point on a slab, with a search for lower electronic states, 2 runs (66 to 80 atoms): 40 to 224 s each on 16 vCPUs (AMD EPYC, Intel Xeon).", "RPBE single point on a slab, with a search for lower electronic states, 2 runs (66 to 80 atoms): 35 to 111 s each on 16 vCPUs (AMD EPYC, Intel Xeon).", "rev-vdW-DF2 force constants of an adsorbate by finite differences in the DFT code, 3 runs (80 atoms): 581 to 1,396 s each on 16 vCPUs (AMD EPYC, Intel Xeon)."]}